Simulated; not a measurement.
{"formula": "C13H11BrN2O3S", "space_group": "P2_1", "property": "Bader charges", "method": {"name": "r²SCAN+rVV10, with Bader's analysis of the density", "program": "our DFT code", "known_error": "In our tests on over 100 crystals, our DFT code's and VASP's mean charges of an element differed by 0.01 e in the median, and by about 0.3 e at most, in perchlorates, where our DFT code's match a calculation with all the electrons."}, "notes": ["Sites are numbered by element in the order of the structure's list, and are given only where an element's atoms differ by 0.05 e or more.", "A Bader charge is not an oxidation state: in a salt it's usually smaller, and in an alloy it also counts how the atoms share the space.", "Our own script averages the atoms' charges, and gives any maximum of the density on a bond between two like atoms of a non-metal or metalloid to those atoms.", "The remaining notes are on the crystal's structure and ground state.", "In a crystal of molecules, the gap in r²SCAN+rVV10 was typically 35 to 45% narrower than by G₀W₀ in our tests."], "values": {"mean_charges_e": {"C": 0.11, "H": 0.2, "O": -1.34, "N": -1.37, "S": 3.2, "Br": -0.09}, "charges_of_unlike_sites_e": {"C1": 0.01, "C2": 0.41, "C3": 0.01, "C4": 0.68, "C5": -0.1, "C6": -0.01, "C7": 0.01, "C8": 0.0, "C9": -0.2, "C10": 0.62, "C11": -0.02, "C12": -0.01, "C13": 0.0, "H1": 0.09, "H2": 0.1, "H3": 0.08, "H4": 0.5, "H5": 0.1, "H6": 0.08, "H7": 0.63, "H8": 0.07, "H9": 0.06, "H10": 0.46, "H11": 0.09, "O1": -1.4, "O2": -1.22, "O3": -1.4, "N1": -1.33, "N2": -1.42}, "mean_basin_volumes_Å3": {"C": 10.0, "H": 5.4, "O": 17.4, "N": 15.1, "S": 5.6, "Br": 36.4}}, "structure": {"cell": {"a": 6.07, "b": 4.454, "c": 23.4, "beta": 93.93}, "sites": [["C", "2a", -0.0035, 0, 0.1686], ["C", "2a", 0.029, 0.9624, 0.7129], ["C", "2a", 0.0505, 0.2004, 0.3767], ["C", "2a", 0.0835, 0.2862, 0.7918], ["C", "2a", 0.077, 0.8348, 0.9112], ["C", "2a", 0.1167, 0.3889, 0.334], ["C", "2a", 0.1405, 0.437, 0.0938], ["C", "2a", 0.1499, 0.6207, 0.8744], ["C", "2a", 0.1622, 0.5821, 0.6278], ["C", "2a", 0.2188, 0.0988, 0.1734], ["C", "2a", 0.24, 0.8332, 0.7177], ["C", "2a", 0.2866, 0.3202, 0.1361], ["C", "2a", 0.3062, 0.6444, 0.6752], ["H", "2a", 0.1612, 0.1494, 0.4137], ["H", "2a", 0.1947, 0.6077, 0.0649], ["H", "2a", 0.2609, 0.2418, 0.7956], ["H", "2a", 0.2044, 0.6923, 0.4995], ["H", "2a", 0.2793, 0.4902, 0.3376], ["H", "2a", 0.3184, 0.5396, 0.8784], ["H", "2a", 0.2751, 0.8335, 0.2356], ["H", "2a", 0.3539, 0.8738, 0.7545], ["H", "2a", 0.4547, 0.4027, 0.1409], ["H", "2a", 0.4471, 0.7613, 0.5369], ["H", "2a", 0.4694, 0.5451, 0.6786], ["O", "2a", 0.0806, 0.2014, 0.544], ["O", "2a", 0.3627, 0.9846, 0.2133], ["O", "2a", 0.4562, 0.2153, 0.5939], ["N", "2a", 0.0484, 0.6639, 0.2472], ["N", "2a", 0.3372, 0.6009, 0.5225], ["S", "2a", 0.2611, 0.3707, 0.5713], ["Br", "2a", 0.2771, 1.0013, 0.9688]], "relaxed_in": "r²SCAN+rVV10", "starting_structure": "a measured one from the Crystallography Open Database"}, "ground_state": {"method": "r²SCAN+rVV10", "program": "our DFT code", "energy_above_hull_meV_per_atom": 279, "magnetic_order": "none"}, "run_times": {"this_property": ["Our DFT code, r²SCAN+rVV10 single point with Bader charges (62 atoms, 60 k-points): 43 s on 16 vCPUs (AMD EPYC)."]}}